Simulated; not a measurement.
{"formula": "LuFe4Ge2", "space_group": "P4_2/mnm", "property": "Bader charges", "method": {"name": "r²SCAN, with Bader's analysis of the density", "program": "our DFT code", "known_error": "In our tests on over 100 crystals, our DFT code's and VASP's mean charges of an element differed by 0.01 e in the median, and by about 0.3 e at most, in perchlorates, where our DFT code's match a calculation with all the electrons."}, "notes": ["A Bader charge is not an oxidation state: in a salt it's usually smaller, and in an alloy it also counts how the atoms share the space.", "Our own script averages the atoms' charges, and gives any maximum of the density on a bond between two like atoms of a non-metal or metalloid to those atoms.", "Electrons between the atoms, as in an electride, count as an atom's unless the density has a maximum there.", "The remaining notes are on the crystal's structure and ground state.", "r²SCAN puts the magnetic metals Cr, Fe and Co too low in energy beside many of their compounds, so one that has been made can seem unstable, most of all where that element is among its competing phases.", "r²SCAN can give a metal moments that are too large, or that the real one lacks, and can choose the wrong order."], "caution": "The crystal's structure or ground state is in some doubt; see the notes after the results.", "values": {"mean_charges_e": {"Lu": 1.61, "Fe": 0.06, "Ge": -0.92}, "mean_basin_volumes_Å3": {"Lu": 14.8, "Fe": 12.9, "Ge": 18.5}}, "structure": {"cell": {"a": 7.677, "c": 3.519}, "sites": [["Lu", "2a", 0, 0, 0], ["Fe", "8i", 0.1536, 0.5777, 0], ["Ge", "4f", 0.2852, 0.2852, 0]], "relaxed_in": "r²SCAN", "starting_structure": "a calculated one from the Materials Project"}, "ground_state": {"method": "r²SCAN", "program": "our DFT code", "energy_above_hull_meV_per_atom": 58, "magnetic_order": "ferromagnetic"}, "notes_on_the_results": {"notes": ["The remaining notes are on the crystal's structure and ground state.", "Another structure of this formula, one from the Materials Project in space group Pnnm, lies 30 meV per atom below the crystal."]}, "run_times": {"this_property": ["Our DFT code, r²SCAN single point with Bader charges (14 atoms, 448 k-points, spin-polarised): 74 s on 16 vCPUs (AMD EPYC)."]}}